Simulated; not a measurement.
{"formula": "Ti2IBrCl2", "space_group": "Pmn2_1", "property": "magnetic ground state among collinear orders", "method": {"name": "r²SCAN+U+rVV10 (U = 1.4 eV on Ti)", "program": "dft", "known_error": "On oxides and halides with a U in our tests, it told rightly whether a magnet has a net moment or is an antiferromagnet in 158 of 184, missed measured ordered moments by 0.3 μB on average, and gave an order to 10 of 11 that really have none. Its competing phases and elements may have used any of our builds. Put on one zero, their energies agreed within 0.13 meV per atom in nine of ten, but about one magnetic run in fifty ended in another state."}, "notes": ["The moments are spins alone, and a site's is that within a sphere whose radius is about 0.4 of its atom's shortest bond.", "A label such as Ti1 counts that element's sites, in the structure's order.", "The values with spin–orbit coupling rest on a further run, with no atom moved and the spins started along c. All the others leave it out.", "In our tests on five chlorides and bromides, the gap in r²SCAN with a U was up to 1.5 eV too narrow."], "caution": "Some of these results are doubtful; see the notes after them.", "values": {"magnetic_order": "antiferromagnetic", "kind_of_order_is_decided_in_this_method": true, "net_moment_μB_per_formula_unit": 0.0, "site_moments_μB": {"Ti1": [1.57, -1.57], "Ti2": [1.54, -1.54]}, "with_spin_orbit": {"sizes_of_spin_moments_μB": {"Ti": 1.55}}, "without_it_on_the_same_k_points": {"sizes_of_spin_moments_μB": {"Ti": 1.55}}, "list_of_orders": [{"order": "spins opposed in half of the Ti1–Ti2 pairs at 3.78 Å, all of the Ti1–Ti1 pairs at 6.52 Å, none of the Ti1–Ti2 pairs at 6.77 Å and all at 6.83 Å", "energy_meV_per_magnetic_atom": -41}, {"order": "the ground state's order (spins opposed in half of the Ti1–Ti2 pairs at 3.78 Å, all of the Ti1–Ti1 pairs at 6.52 Å, all of the Ti1–Ti2 pairs at 6.77 Å and all at 6.83 Å)", "energy_meV_per_magnetic_atom": -41}, {"order": "spins opposed in half of the Ti1–Ti2 pairs at 3.78 Å, all of the Ti1–Ti1 pairs at 6.52 Å, none of the Ti1–Ti2 pairs at 6.77 Å and none at 6.83 Å", "energy_meV_per_magnetic_atom": -41}, {"order": "spins opposed in all of the Ti1–Ti2 pairs at 3.78 Å, none of the Ti1–Ti1 pairs at 6.52 Å, all of the Ti1–Ti2 pairs at 6.77 Å and all at 6.83 Å", "energy_meV_per_magnetic_atom": 0}]}, "structure": {"cell": {"a": 3.888, "b": 6.657, "c": 12.99}, "sites": [["Ti", "2a", 0, -0.1168, 0.0005], ["Ti", "2a", 0, 0.613, 0.5], ["I", "2a", 0, 0.2203, 0.8591], ["Br", "2a", 0, 0.5482, 0.1202], ["Cl", "2a", 0, 0.2823, 0.4], ["Cl", "2a", 0, 0.9452, 0.5996]], "relaxed_in": "r²SCAN+U+rVV10 (U = 1.4 eV on Ti)", "starting_structure": "a calculated one from the Open Quantum Materials Database"}, "ground_state": {"method": "r²SCAN+U+rVV10", "program": "dft", "energy_above_hull_meV_per_atom": 22}, "notes_on_the_results": {"notes": ["By their coarse meshes of k-points, the list's energies can be several meV off.", "The crystal's relaxation moved far from the starting structure.", "Spins are opposed in half of the Ti1–Ti2 pairs at 3.83 Å and in half at 3.88 Å.", "This is the lowest state found from 24 collinear starts. The list's distances and energies, per Ti, are from rougher runs with fewer k-points, on the structure relaxed from parallel spins. With the two compared states relaxed and with the full k-points, this state lies 50 meV per Ti below the state that parallel spins led to. The order that is lowest in the list ends 0.1 meV per Ti above this one. Some spins of a parallel start turned over by themselves, so there is no relaxed parallel state to compare with. The list leaves out further states, from −41 up.", "In its magnetic order, a distortion strains the crystal by up to 0.2% and shifts atoms by up to 0.02 Å, which is averaged out in the structure that is given.", "The electrons with a U may settle in several states, and this is the lowest that a search found in this cell. A run that starts from free atoms' orbitals, with high parallel spins, ends instead in another insulating state. That lies 52 meV per atom above the lowest state that a search of the orbitals finds, with both on a starting guess that a learned potential had relaxed and DFT hadn't."]}}